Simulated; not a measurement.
{"formula": "GaGeO3", "space_group": "P-31m", "property": "point defect", "of": {"defect": "F on O's site"}, "method": {"name": "HSE06 supercell at one k-point, with the atoms held where r²SCAN left them after a search in PBEsol, and corrected for its size", "program": "VASP 6.6.1, with our DFT code for the band gap and the permittivities, and pydefect 0.10.1 for the correction"}, "notes": ["Charges from +1 to −1 were calculated, in a supercell of 80 atoms whose images lie 9.9 Å apart. There, at one mean-value k-point, away from Γ, VASP relaxed twelve defect structures with PBEsol, and then, with r²SCAN, the best at each charge that the defect held. A relaxation stops, often at its first step in the second functional, once it is predicted to gain under 4 meV more in the first or 8 meV in the second, and that gain is counted. One that runs out of steps may have up to 50 meV left. The size correction (after Kumagai and Oba) uses a static permittivity of 8.2 to 11.0 by axis.", "Only the nearest neighbours are listed, so longer bonds may be left out.", "The remaining notes are on the crystal's structure and ground state.", "The gap in r²SCAN is typically 20 to 30% too narrow, by our tests."], "caution": "Some of these results are doubtful; see the notes after them.", "structure": {"cell": {"a": 4.956, "c": 5.845}, "sites": [["Ga", "2c", "1/3", "2/3", 0], ["Ge", "2e", 0, 0, 0.2933], ["O", "6k", 0.3378, 0, 0.1868]], "relaxed_in": "r²SCAN", "starting_structure": "a calculated one from the Alexandria database"}, "values": {"host_band_gap_eV": 3.93, "stable_charges": null, "transition_levels": [{"charges": "+1/-1", "above_valence_band_eV": null, "below_conduction_band_eV": null}]}, "ground_state": {"method": "r²SCAN", "program": "our DFT code", "energy_above_hull_meV_per_atom": 44, "magnetic_order": "none"}, "notes_on_the_results": {"notes": ["VASP then ran HSE06 on four of the defect's structures and on the perfect cell, with the atoms held. Those are the states that were stable in r²SCAN or might become so, and the hybrid hasn't tested any other charge. The valence-band top is the perfect cell's highest level, moved by r²SCAN's step from its k-point to the true top, and the gap of 3.9 eV is HSE06's by our DFT code.", "As the Fermi level rises through the gap, the defect's charge seems to go from +1 to −1. (+1/−1) isn't settled: at a charge of 0, the study in r²SCAN, with self-interaction taken out, traps its electron, and the hybrid binds it less than that study does, and by under 0.6 eV if at all, on a structure from that study. Whatever that state's energy, the charges +1 and −1 cross 3.41 eV above the valence-band top and 0.51 eV below the conduction-band bottom, so the donor level is at least that deep. The charge of −1 may not be stable at all, since the state at a charge of 0 may lie lower.", "Counting from the valence-band top, the study from r²SCAN's energies, in the same gap, has (+1/0) at 3.16 eV; (0/−1) unsettled at 3.43 eV. That study's energy at a charge of 0 isn't plain r²SCAN's, whose self-interaction tends to spread a carrier. The trapped electron's energy is taken from its orbital, as calculated in the same structure without that carrier. Not all of that study's levels are settled.", "At a charge of +1, it has 1 Ge at 1.92 Å and 2 Ga at 2.19 Å, where O had 1 Ge at 1.79 Å and 2 Ga at 1.97 Å. At a charge of −1, it has 2 Ga at 1.94 Å, where O had 1 Ge at 1.79 Å and 2 Ga at 1.97 Å (of which 1 Ge is now 3.47 Å away), and one Ge atom has moved 1.7 Å away from the defect's site.", "With self-interaction taken out, the study in r²SCAN traps an electron 0.76 eV from the conduction-band bottom, at a charge of 0. Methods can differ by half an eV or more on such a carrier, even on one structure.", "These further numbers aren't settled. A state at a charge of 0 isn't counted, since a carrier is bound less than in r²SCAN with its self-interaction taken out. If it is counted, then by HSE06's own states, at +1, 0 and −1, the metastable (+1/0) lies 0.24 eV below the conduction-band bottom.", "HSE06 often makes so wide a gap too narrow, by a few tenths of an eV or, in the widest, by over 2 eV, so levels may lie further from one edge or both than is given, and one just inside the true gap may be missed."], "on_the_method": {"known_error": "Twenty donors' levels were 0.13 eV from measured ones on average, but the eight deeper than 0.1 eV were 0.3 off and the worst 1.2."}}, "run_times": {"this_property": ["Our DFT code, r²SCAN single point (10 atoms, 81 k-points): 6 s on 4 vCPUs (Intel Xeon Platinum 8259CL).", "Our DFT code, HSE06 single point with band energies (10 atoms, 81 k-points, bands at 2 k-points): 30 s on 16 vCPUs (AMD EPYC).", "Our DFT code, r²SCAN single point with band energies (10 atoms, 180 k-points, bands at 4 k-points): 7 s on 4 vCPUs (AMD EPYC).", "Our DFT code, r²SCAN DFPT Γ-point phonons, permittivity and Born charges with their ground state (10 atoms, 81 k-points, further k-points of its own for the field's response): 43 s on 4 vCPUs (AMD EPYC 9R45).", "pydefect, finite-size charge corrections, 19 runs: 2 to 4 s each on 4 vCPUs, summing to 45 s.", "Its runs, timed or not, include those on the perfect crystal, and the semilocal search for the defect's structures."]}}